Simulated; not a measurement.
{"formula": "TiPtGe", "space_group": "Pnma", "property": "Bader charges", "method": {"name": "r²SCAN, with Bader's analysis of the density", "program": "our DFT code", "known_error": "In our tests on over 100 crystals, our DFT code's and VASP's mean charges of an element differed by 0.01 e in the median, and by about 0.3 e at most, in perchlorates, where our DFT code's match a calculation with all the electrons."}, "notes": ["A Bader charge is not an oxidation state: in a salt it's usually smaller, and in an alloy it also counts how the atoms share the space.", "Our own script averages the atoms' charges, and gives any maximum of the density on a bond between two like atoms of a non-metal or metalloid to those atoms.", "Electrons between the atoms, as in an electride, count as an atom's unless the density has a maximum there.", "The values leave out spin–orbit coupling."], "caution": "The crystal's structure or ground state is in some doubt; see the notes after the results.", "structure": {"cell": {"a": 6.406, "b": 3.88, "c": 7.516}, "sites": [["Ti", "4c", 0.0314, 0.25, 0.1819], ["Pt", "4c", 0.1458, 0.25, 0.5648], ["Ge", "4c", 0.2451, 0.25, 0.8788]], "relaxed_in": "r²SCAN", "starting_structure": "a calculated one from the Materials Cloud three-dimensional crystals database, as copied in the data set Massive Atomic Diversity"}, "values": {"mean_charges_e": {"Ti": 1.46, "Pt": -1.19, "Ge": -0.27}, "mean_basin_volumes_Å3": {"Ti": 10.5, "Pt": 20.5, "Ge": 15.7}}, "ground_state": {"method": "r²SCAN", "program": "our DFT code", "energy_above_hull_meV_per_atom": 131, "magnetic_order": "none"}, "notes_on_the_results": {"notes": ["The remaining notes are on the crystal's structure and ground state.", "The crystal lies 131 meV per atom above another structure of this formula, one from the Materials Project in space group F-43m.", "The ground state's bands, in r²SCAN, touch or overlap only slightly, and that functional can close a real gap."]}, "run_times": {"this_property": ["Our DFT code, r²SCAN single point with Bader charges (12 atoms, 480 k-points): 44 s on 4 vCPUs (AMD EPYC)."]}}